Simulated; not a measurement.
{"material": "amorphous SiO₂/largely crystalline HfO₂ with an oxide layer of 50% Al and 50% B", "family": "dipole layers between amorphous silica and largely crystalline hafnia", "design": {"dopant": "Al", "codopant": "B", "share": 50}, "added_cations_1e14_per_cm2": {"Al": 3.63, "B": 3.63}, "method": "Learned potentials made this structure. NEP89 quenched the two films, and PET-MAD relaxed them, and then, with every mass set to 25 u, melted the middle of the stack at 5000 K, held it at 3200 K for 4.5 ps, cooled it to 1400 K in 9 ps and then to 100 K, and relaxed it. r²SCAN at 500 eV (PAW, Γ point, dipole correction) then relaxed it for up to 12 steps, towards 0.12 eV/Å. Atoms tagged 0 stayed where the potentials put them, and those tagged 2 moved as one body. The undoped stacks' and crystalline oxides' values were calculated beforehand in the DFT code, with the same PAW files. A threshold shift is the vacuum step of a blank, which is the same stack with a layer of HfO₂, less this stack's.", "check_against_measurements": "This method missed its check: for six elements, differences between mean shifts were 0.32 V off, where 0.25 was allowed and predicting no change gives 0.44. That supports a large change's direction, and not its size. The other quantities are unchecked. Measured with Al alone, in other stacks: +40 mV for each 10¹⁴/cm² (Suarez-Segovia et al., IEEE Electron Device Letters), and +0.12 V for 0.56 nm of its oxide (Zheng et al., IEEE Transactions on Electron Devices, 2022). No measured shift was compared for B.", "limits": "There is no silicon channel, gate metal or fixed charge, and the layer was put at the interface by hand. The potentials have no explicit long-range electrostatics. PET-MAD's energies favour large dipoles more than r²SCAN's do, so it probably exaggerates differences between layers. The slab's free faces can set its gap. The melt's height is fixed by an assumed volume for each oxide, which the added thickness mostly repeats.", "note": "This is one small glass. Its step scatters from glass to glass by 0.6 to 1.2 V, depending on the layer, so only the mean of many is a prediction. A state's shares are as the DFT code divides it among the atoms, and another division would give other shares.", "zero_of_the_shifts": "The blank only adds HfO₂ to HfO₂, which should shift nothing, yet its vacuum step lies 0.26 ± 0.05 V from that of the stack with no layer, for an unknown cause. So the zero of these shifts is unsure by about that much, and those from the blank were mostly more negative than the measured ones.", "threshold_shift_of_all_cells_V": {"mean": 0.003, "standard_error": 0.094, "cells": 128, "mean_from_the_stack_with_no_layer": 0.268}, "r2SCAN": {"vacuum_step_hafnia_less_silica_eV": -0.842, "slab_gap_eV": 4.09, "highest_filled_state_shares": {"O": 0.94, "Si": 0.0, "Hf": 0.05, "B": 0.0, "Al": 0.0}, "lowest_empty_state_shares": {"O": 0.4, "Si": 0.0, "Hf": 0.6, "B": 0.0, "Al": 0.0}, "threshold_shift_V": -0.678, "largest_force_left_eV_per_angstrom": 0.095, "dopants": {"Al": {"effective_coordination_number": 4.02, "oxygen_bond_angstrom": 1.794, "share_of_its_oxygens_on_Si": 0.5, "share_of_its_oxygens_on_Hf": 0.38}, "B": {"effective_coordination_number": 2.74, "oxygen_bond_angstrom": 1.351, "share_of_its_oxygens_on_Si": 0.27, "share_of_its_oxygens_on_Hf": 0.55}}, "Si_O_Si_bridges": 41, "oxygens_on_one_Si": 14, "O_O_bonds": 0}, "structure_from_the_learned_potentials": {"cell_angstrom": [10.5, 10.5, 29.0], "elements": "O Si O Si O O O Si O O Si Si O O Si Si O Si O Si O O O O O O Si O O Si Si O Si O O O O O O O O O Si O Si Si Si Si O O O O O O O O Si Si O O O O Si Si O O Si O O O O Si O O Hf O Hf O O O O O O O Hf Hf O Hf O O O O O O O O O O O Hf O Hf O O O Hf Hf O Hf O Hf O O O O Hf O O O O O Hf Hf Hf O Hf O Hf O O O O O Hf Hf O Hf Hf Hf O Hf O Hf O B O O Al Al O B O O O Al O O O B O O O Al B", "tags": "10011010111001110001011000111001110010000001100101111000100010110011111012112111111111122212211122222221211122212221212122211111222121122221112211111111111111111111", "positions_angstrom": [[6.077, 3.384, 11.931], [8.084, 5.656, 6.794], [2.458, 1.23, 7.991], [2.603, 0.923, 11.533], [4.058, 5.917, 10.059], [4.621, 7.228, 5.7], [2.273, 3.796, 9.923], [8.967, 0.831, 7.379], [3.065, 4.825, 12.241], [6.028, 8.426, 10.888], [2.714, 5.183, 10.632], [7.81, 8.662, 6.996], [7.625, 8.585, 8.629], [8.361, 7.224, 10.63], [10.378, 1.594, 15.816], [6.812, 9.402, 9.754], [8.011, 5.58, 8.423], [2.859, 3.557, 5.962], [8.404, 7.239, 6.468], [7.334, 4.452, 11.935], [5.014, 1.647, 7.437], [8.029, 4.097, 13.364], [9.411, 2.456, 14.836], [6.356, 9.006, 6.364], [0.539, 3.223, 8.159], [4.599, 8.04, 8.163], [5.376, 2.018, 11.4], [8.519, 4.697, 10.764], [6.525, 5.883, 11.944], [5.016, 5.669, 6.114], [3.93, 6.607, 8.589], [7.736, 10.337, 10.683], [1.237, 7.346, 9.443], [1.823, 1.188, 12.945], [9.648, 1.973, 6.43], [4.716, 5.544, 7.691], [1.547, 1.057, 10.24], [10.43, 6.488, 9.147], [6.643, 5.344, 6.03], [5.637, 10.237, 8.953], [2.336, 6.854, 8.347], [2.965, 3.714, 7.573], [6.07, 1.26, 8.584], [8.502, 1.908, 12.241], [7.142, 7.346, 11.704], [10.417, 3.417, 6.64], [4.815, 8.59, 6.634], [8.782, 0.332, 11.882], [9.85, 0.458, 8.673], [10.155, 10.294, 11.199], [8.847, 10.299, 13.374], [3.746, 2.083, 11.343], [1.734, 6.513, 10.808], [3.967, 4.629, 5.367], [7.546, 1.38, 7.937], [0.984, 8.976, 9.238], [5.423, 8.322, 14.749], [3.644, 0.997, 6.848], [3.87, 9.921, 6.418], [9.304, 4.615, 6.41], [5.664, 0.589, 12.141], [1.226, 3.705, 5.658], [8.907, 5.963, 9.733], [8.151, 2.497, 13.784], [8.76, 9.914, 6.591], [3.258, 1.998, 5.602], [0.403, 10.427, 9.787], [7.575, 8.077, 13.002], [5.931, 2.145, 9.878], [6.803, 1.91, 14.468], [3.264, 9.952, 11.421], [2.073, 2.758, 8.525], [1.059, 4.191, 16.227], [3.278, 9.049, 21.812], [10.332, 8.981, 16.829], [7.005, 2.597, 18.106], [1.526, 7.935, 22.097], [0.71, 6.476, 15.983], [1.51, 7.186, 19.935], [3.259, 7.365, 17.826], [6.907, 5.075, 17.635], [9.686, 0.171, 16.027], [5.231, 5.267, 19.691], [8.469, 7.69, 20.1], [3.382, 6.36, 19.537], [5.33, 3.798, 18.291], [1.602, 2.182, 19.867], [10.277, 0.022, 23.2], [8.525, 4.12, 23.626], [5.024, 4.119, 23.633], [4.905, 2.312, 19.812], [8.528, 1.314, 23.575], [1.528, 9.374, 23.624], [8.786, 2.563, 19.875], [4.945, 7.785, 19.884], [0.432, 9.945, 18.459], [10.276, 9.05, 21.811], [8.525, 9.372, 23.626], [5.026, 6.562, 23.576], [3.278, 5.269, 23.202], [10.273, 1.272, 21.615], [3.278, 0.019, 23.203], [1.523, 6.563, 23.569], [10.299, 2.202, 17.475], [1.522, 1.315, 23.572], [1.609, 3.452, 17.982], [10.253, 0.973, 19.448], [1.554, 8.953, 15.881], [6.776, 0.02, 23.202], [3.279, 3.8, 21.811], [8.524, 2.684, 22.1], [4.575, 3.03, 16.591], [6.772, 3.8, 21.813], [3.278, 1.273, 21.62], [5.027, 9.37, 23.629], [10.097, 6.534, 19.517], [6.771, 6.523, 21.62], [3.215, 6.098, 14.401], [6.774, 9.051, 21.81], [8.602, 0.02, 19.698], [10.276, 6.522, 21.616], [8.525, 7.935, 22.1], [6.775, 5.268, 23.204], [8.672, 3.876, 18.218], [3.154, 4.604, 18.499], [7.789, 6.739, 16.478], [4.728, 8.362, 13.297], [2.556, 7.355, 15.984], [1.529, 4.121, 23.626], [3.277, 6.523, 21.618], [5.03, 1.313, 23.578], [3.009, 1.846, 17.849], [8.527, 6.561, 23.57], [4.702, 9.128, 18.073], [7.013, 1.126, 19.535], [10.277, 3.798, 21.811], [5.026, 7.932, 22.101], [1.528, 2.684, 22.099], [10.277, 5.269, 23.199], [3.49, 10.149, 19.158], [6.803, 6.602, 19.476], [6.343, 7.045, 15.116], [5.025, 2.682, 22.103], [6.775, 1.274, 21.618], [4.084, 1.801, 16.967], [9.471, 7.36, 17.795], [6.318, 9.748, 14.815], [7.99, 9.175, 14.278], [4.826, 9.523, 12.017], [4.321, 8.514, 15.922], [2.371, 1.288, 14.225], [3.73, 1.19, 14.361], [4.766, 0.66, 16.651], [6.195, 10.16, 18.682], [3.277, 1.301, 19.658], [8.74, 8.283, 15.56], [8.403, 5.246, 19.616], [1.446, 1.52, 15.283], [0.171, 5.24, 16.196], [6.585, 7.666, 17.778], [9.292, 5.057, 16.454], [0.2, 4.645, 18.81], [5.425, 0.928, 14.955], [3.158, 5.498, 13.317]]}, "structure_after_r2SCAN": {"cell_angstrom": [10.5, 10.5, 29.0], "elements": "O Si O Si O O O Si O O Si Si O O Si Si O Si O Si O O O O O O Si O O Si Si O Si O O O O O O O O O Si O Si Si Si Si O O O O O O O O Si Si O O O O Si Si O O Si O O O O Si O O Hf O Hf O O O O O O O Hf Hf O Hf O O O O O O O O O O O Hf O Hf O O O Hf Hf O Hf O Hf O O O O Hf O O O O O Hf Hf Hf O Hf O Hf O O O O O Hf Hf O Hf Hf Hf O Hf O Hf O B O O Al Al O B O O O Al O O O B O O O Al B", "tags": "10011010111001110001011000111001110010000001100101111000100010110011111012112111111111122212211122222221211122212221212122211111222121122221112211111111111111111111", "positions_angstrom": [[6.099, 3.388, 11.932], [8.084, 5.656, 6.794], [2.458, 1.23, 7.991], [2.647, 0.902, 11.489], [4.057, 5.91, 10.055], [4.621, 7.228, 5.7], [2.269, 3.787, 9.915], [8.967, 0.831, 7.379], [3.047, 4.778, 12.214], [6.051, 8.417, 10.865], [2.708, 5.176, 10.621], [7.81, 8.662, 6.996], [7.625, 8.585, 8.629], [8.378, 7.213, 10.602], [10.488, 1.522, 15.728], [6.82, 9.408, 9.748], [8.011, 5.58, 8.423], [2.859, 3.557, 5.962], [8.404, 7.239, 6.468], [7.365, 4.447, 11.937], [5.014, 1.647, 7.437], [8.091, 4.078, 13.346], [9.538, 2.403, 14.742], [6.356, 9.006, 6.364], [0.539, 3.223, 8.159], [4.599, 8.04, 8.163], [5.404, 2.024, 11.389], [8.541, 4.686, 10.756], [6.565, 5.884, 11.957], [5.016, 5.669, 6.114], [3.93, 6.607, 8.589], [7.756, 10.341, 10.658], [1.236, 7.348, 9.442], [1.886, 1.134, 12.908], [9.648, 1.973, 6.43], [4.716, 5.544, 7.691], [1.558, 1.054, 10.225], [10.43, 6.488, 9.147], [6.643, 5.344, 6.03], [5.637, 10.237, 8.953], [2.336, 6.854, 8.347], [2.965, 3.714, 7.573], [6.07, 1.26, 8.584], [8.559, 1.922, 12.164], [7.17, 7.345, 11.678], [10.417, 3.417, 6.64], [4.815, 8.59, 6.634], [8.812, 0.338, 11.84], [9.85, 0.458, 8.673], [10.176, 10.267, 11.179], [8.896, 10.342, 13.34], [3.775, 2.074, 11.296], [1.736, 6.511, 10.801], [3.967, 4.629, 5.367], [7.546, 1.38, 7.937], [0.984, 8.976, 9.238], [5.554, 8.279, 14.67], [3.644, 0.997, 6.848], [3.87, 9.921, 6.418], [9.304, 4.615, 6.41], [5.696, 0.589, 12.115], [1.226, 3.705, 5.658], [8.919, 5.949, 9.726], [8.246, 2.47, 13.732], [8.76, 9.914, 6.591], [3.258, 1.998, 5.602], [0.415, 10.427, 9.772], [7.649, 8.115, 12.931], [5.962, 2.16, 9.868], [6.908, 1.881, 14.418], [3.314, 9.938, 11.353], [2.073, 2.758, 8.525], [1.211, 4.154, 16.117], [3.438, 8.94, 21.696], [10.476, 8.893, 16.699], [7.149, 2.531, 17.998], [1.686, 7.826, 21.982], [0.866, 6.449, 15.921], [1.66, 7.095, 19.821], [3.381, 7.309, 17.734], [7.061, 5.0, 17.511], [9.799, 0.09, 15.917], [5.384, 5.179, 19.57], [8.622, 7.596, 19.984], [3.536, 6.282, 19.425], [5.475, 3.73, 18.169], [1.758, 2.102, 19.759], [10.437, -0.087, 23.084], [8.685, 4.011, 23.51], [5.184, 4.01, 23.518], [5.06, 2.233, 19.701], [8.688, 1.205, 23.459], [1.688, 9.265, 23.508], [8.947, 2.475, 19.748], [5.104, 7.699, 19.769], [0.568, 9.866, 18.321], [10.436, 8.941, 21.695], [8.685, 9.263, 23.51], [5.186, 6.454, 23.461], [3.438, 5.16, 23.086], [10.433, 1.164, 21.5], [3.438, -0.09, 23.087], [1.683, 6.455, 23.453], [10.427, 2.133, 17.357], [1.682, 1.206, 23.457], [1.76, 3.384, 17.855], [10.403, 0.882, 19.342], [1.708, 8.925, 15.759], [6.936, -0.089, 23.087], [3.439, 3.691, 21.696], [8.684, 2.575, 21.984], [4.715, 2.961, 16.462], [6.932, 3.692, 21.697], [3.438, 1.164, 21.504], [5.187, 9.262, 23.514], [10.25, 6.447, 19.401], [6.931, 6.414, 21.505], [3.387, 6.01, 14.372], [6.934, 8.942, 21.694], [8.755, -0.061, 19.602], [10.436, 6.413, 21.5], [8.685, 7.826, 21.984], [6.935, 5.16, 23.088], [8.815, 3.798, 18.098], [3.298, 4.538, 18.378], [7.932, 6.668, 16.366], [4.791, 8.343, 13.25], [2.708, 7.333, 15.897], [1.689, 4.013, 23.51], [3.437, 6.414, 21.503], [5.19, 1.205, 23.463], [3.167, 1.789, 17.757], [8.688, 6.452, 23.454], [4.862, 9.061, 17.986], [7.173, 1.052, 19.42], [10.437, 3.689, 21.695], [5.186, 7.824, 21.986], [1.688, 2.575, 21.983], [10.437, 5.161, 23.084], [3.646, 10.081, 19.059], [6.962, 6.517, 19.363], [6.472, 6.999, 15.006], [5.185, 2.574, 21.987], [6.935, 1.166, 21.503], [4.224, 1.738, 16.862], [9.598, 7.283, 17.684], [6.432, 9.708, 14.745], [8.104, 9.167, 14.232], [4.862, 9.523, 11.993], [4.474, 8.459, 15.857], [2.47, 1.22, 14.173], [3.829, 1.111, 14.277], [4.9, 0.595, 16.554], [6.364, 10.099, 18.542], [3.432, 1.23, 19.552], [8.888, 8.201, 15.431], [8.556, 5.153, 19.501], [1.567, 1.467, 15.235], [0.323, 5.202, 16.101], [6.731, 7.582, 17.663], [9.45, 5.001, 16.336], [0.356, 4.568, 18.686], [5.536, 0.876, 14.869], [3.247, 5.416, 13.295]]}, "run_times": ["melt and quench of 2 cells with the learned potential PET-MAD, 64 runs (164 atoms): 2,103 to 6,297 s each on 4 vCPUs (AMD EPYC, Intel Xeon).", "r²SCAN relaxation, 128 runs (164 atoms): 118 to 925 s each on 16 vCPUs (AMD EPYC, Intel Xeon).", "HSE06 single point, 4 runs (164 atoms): 369 to 558 s each on 16 vCPUs (AMD EPYC)."]}